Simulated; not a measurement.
{"formula": "BaLu2O4", "space_group": "Pnma", "property": "point defect", "of": {"defect": "Mg on Lu's site", "site": ["Lu", "4c", 0.0724, 0.25, 0.3897]}, "method": {"name": "r²SCAN supercell at one k-point, searched from several starting structures in PBEsol, corrected for its size, and set against HSE06's band edges", "program": "VASP 6.6.1, with our DFT code for the band edges and the permittivity, and pydefect 0.10.1 for the correction", "known_error": "Twenty-four acceptors' levels were 0.26 eV from measured ones on average, and mostly too deep; formation energies were 0.5 eV off for Schottky and Frenkel pairs, nearly all in halides, and a like calculation of neutral oxygen vacancies was 0.8 eV off."}, "notes": ["This Mg has no valence electron left to give once the defect's charge is −1, so at +1 the further holes are on the host's atoms. Only the nearest neighbours are listed, so longer bonds may be left out. An element's sites are numbered in the order in which the structure lists them.", "The remaining notes are on the crystal's structure and ground state.", "The gap in r²SCAN is typically 20 to 30% too narrow, by our tests."], "caution": "Some of these results are doubtful; see the notes after them.", "structure": {"cell": {"a": 10.299, "b": 3.379, "c": 11.93}, "sites": [["Ba", "4c", 0.2463, 0.25, 0.1499], ["Lu", "4c", 0.0724, 0.25, 0.3897], ["Lu", "4c", 0.0782, 0.25, 0.8921], ["O", "4c", 0.07, 0.25, 0.5738], ["O", "4c", 0.2908, 0.25, 0.8461], ["O", "4c", 0.3866, 0.25, 0.5179], ["O", "4c", 0.4804, 0.25, 0.2825]], "relaxed_in": "r²SCAN", "starting_structure": "a calculated one from the Materials Project"}, "values": {"stable_charges": null, "transition_levels": null, "formation_energy_with_fermi_level_at_valence_band_top_eV": null, "formation_energy_with_fermi_level_in_mid_gap_eV": null}, "ground_state": {"method": "r²SCAN", "program": "our DFT code", "energy_above_hull_meV_per_atom": 0, "magnetic_order": "none"}, "notes_on_the_results": {"notes": ["Charges from +1 to −1 were calculated, in a supercell of 84 atoms whose images lie 10.1 Å apart. There, at one mean-value k-point, away from Γ, VASP relaxed 41 defect structures with PBEsol, and then, with r²SCAN, the best at each charge that the defect held. A relaxation stops, often at its first step in the second functional, once it is predicted to gain under 4 meV more in the first or 8 meV in the second, and that gain is counted. One that runs out of steps may have up to 50 meV left. The size correction (after Kumagai and Oba) uses a static permittivity of 16.3 to 18.8 by axis. Each of two sites of Lu had its own search through the charges. The numbers here are for the site Lu1, on which the defect costs least in PBEsol at a charge of −1.", "The band edges are HSE06's, by our DFT code, 4.7 eV apart. Aligned by the mean electrostatic potential, HSE06's valence-band top lies 0.92 eV below r²SCAN's, and its conduction-band bottom 0.28 eV above r²SCAN's, whose gap is 3.50 eV with the supercell's settings. Unless it is said below, a deep level stays put while those edges move, so its depth changes by that edge's shift.", "The defect's levels aren't settled, since r²SCAN puts Lu's 4f levels so high that they make much of the valence-band top, and would take a hole that belongs elsewhere.", "What follows is what came out all the same, and none of it is settled. As the Fermi level rises through the gap, the defect's charge goes from +1 to 0, then −1. (+1/0) lies 0.63 eV above the valence-band top and 4.06 eV below the conduction-band bottom. (0/−1) lies 0.80 eV above the valence-band top and 3.89 eV below the conduction-band bottom: its hole traps itself on a pair of O that were 2.82 Å apart. That comes from the closed shell's own orbital, counted from the band edge, which avoids the self-interaction that spreads such a carrier. This level moves with that edge, so HSE06's shift is no part of its depth.", "At a charge of −1, it has 6 O at 2.11 to 2.32 Å, where Lu had 6 O at 2.20 to 2.28 Å. At a charge of +1, it has 6 O at 2.03 to 2.40 Å, where Lu had 6 O at 2.20 to 2.28 Å, and lies 0.4 Å off the site, and 2 O atoms have moved 0.6 to 0.7 Å towards the defect's site, and two O have formed a bond of 1.54 Å. At a charge of 0 the defect has the trapped hole. It is shared by two O, which close from 2.82 to 2.43 Å and hold 44% and 36% of its orbital.", "Formation energy, not settled: 0.44 eV with the Fermi level in mid-gap (1.36 eV at the valence-band top and −1.90 eV at the conduction-band bottom), under the conditions of growth that favour the defect most, with chemical potentials, counted from the elements at 0 K, of −4.85 eV for Mg and −8.01 eV for Lu, in equilibrium with O₂ gas at 1000 K and 1 bar, solid Ba₃Lu₄O₉ from the Materials Project and solid MgO from the Materials Project. Where the energy is below zero, the defect would form until it had moved the Fermi level.", "At a charge of 0 the defect can capture an electron from the conduction-band bottom, which frees 3.89 eV. Its luminescence isn't settled, since its levels aren't, so these numbers are only for information. The atoms then move, by 3.1 amu^½ Å in mass-weighted distance, and give 1.17 eV to phonons, so the emission peaks at 2.72 eV. Of that relaxation, 0.30 eV is the correction for the cell's size, mostly for the ions' polarisation beyond it. The motion and its forces are only those within the cell. By the forces that set off that motion, the phonons' mean energy is 51 meV, and so the Huang–Rhys factor is 23. That makes the band 0.58 eV wide at half its height in the cold, and 0.66 eV at 300 K. The two states' parabolas cross 1.6 eV up, which is the classical barrier to capture without light. Any error in HSE06's gap passes into these energies.", "The levels on the other site are only for information, and are from r²SCAN's energies, counted from HSE06's valence-band top. On Lu2 it costs 0.15 eV more in mid-gap, and has (+1/0) unsettled at 0.53 eV; (0/−1) at 0.78 eV, though that isn't settled. On Lu2 the levels aren't settled, since r²SCAN puts Lu's 4f levels so high that they make much of the valence-band top, and would take a hole that belongs elsewhere. So a lower state on another site may have been missed.", "The remaining notes are on the crystal's structure and ground state.", "Learned potentials relaxed some other structures of this formula and put them higher, and DFT didn't calculate them, so one may still be lower."]}, "run_times": {"this_property": ["Our DFT code, r²SCAN single point (28 atoms, 24 k-points): 40 s on 4 vCPUs (Intel Xeon Platinum 8259CL).", "Our DFT code, HSE06 single point with band energies (28 atoms, 12 k-points, bands at 3 k-points): 2.3 min on 16 vCPUs (AMD EPYC).", "Our DFT code, r²SCAN single point with band energies (28 atoms, 48 k-points, bands at 4 k-points): 24 s on 4 vCPUs (AMD EPYC 9R45).", "Our DFT code, r²SCAN DFPT Γ-point phonons, permittivity and Born charges with their ground state (28 atoms, 24 k-points, further k-points of its own for the field's response): 7 s on one H100 GPU.", "pydefect, finite-size charge corrections, 54 runs: 2 to 7 s each on 4 vCPUs, summing to 2.5 min.", "Its runs, timed or not, include those on the perfect crystal, and any on an element, but not those behind its hull of competing phases."]}}